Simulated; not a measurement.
{"material": "amorphous SiO₂/largely crystalline HfO₂ with an oxide layer of 75% Nb and 25% Sc", "family": "dipole layers between amorphous silica and largely crystalline hafnia", "design": {"dopant": "Sc", "codopant": "Nb", "share": 75}, "added_cations_1e14_per_cm2": {"Nb": 5.44, "Sc": 1.81}, "method": "Learned potentials made this structure. NEP89 quenched the two films, and PET-MAD relaxed them, and then, with every mass set to 25 u, melted the middle of the stack at 5000 K, held it at 3200 K for 4.5 ps, cooled it to 1400 K in 9 ps and then to 100 K, and relaxed it. r²SCAN at 500 eV (PAW, Γ point, dipole correction) then relaxed it for up to 12 steps, towards 0.12 eV/Å. Atoms tagged 0 stayed where the potentials put them, and those tagged 2 moved as one body. The undoped stacks' and crystalline oxides' values were calculated beforehand in the DFT code, with the same PAW files. A threshold shift is the vacuum step of a blank, which is the same stack with a layer of HfO₂, less this stack's.", "check_against_measurements": "This method missed its check: for six elements, differences between mean shifts were 0.32 V off, where 0.25 was allowed and predicting no change gives 0.44. That supports a large change's direction, and not its size. The other quantities are unchecked. No measured shift was compared for Nb. Measured with Sc alone, in other stacks: −0.05 V for a whole film of its oxide, with fixed charge taken out (Adachi et al., ECS Transactions 11(4), 157, 2007).", "limits": "There is no silicon channel, gate metal or fixed charge, and the layer was put at the interface by hand. The potentials have no explicit long-range electrostatics. PET-MAD's energies favour large dipoles more than r²SCAN's do, so it probably exaggerates differences between layers. The slab's free faces can set its gap. The melt's height is fixed by an assumed volume for each oxide, which the added thickness mostly repeats.", "note": "This is one small glass. Its step scatters from glass to glass by 0.6 to 1.2 V, depending on the layer, so only the mean of many is a prediction. A state's shares are as the DFT code divides it among the atoms, and another division would give other shares.", "zero_of_the_shifts": "The blank only adds HfO₂ to HfO₂, which should shift nothing, yet its vacuum step lies 0.26 ± 0.05 V from that of the stack with no layer, for an unknown cause. So the zero of these shifts is unsure by about that much, and those from the blank were mostly more negative than the measured ones. This layer's mean shift is negative from the blank and positive from the stack with no layer, so the calculation doesn't show which way it moves a threshold.", "threshold_shift_of_all_cells_V": {"mean": -0.205, "standard_error": 0.066, "cells": 126, "mean_from_the_stack_with_no_layer": 0.056}, "r2SCAN": {"vacuum_step_hafnia_less_silica_eV": -3.056, "slab_gap_eV": 3.403, "highest_filled_state_shares": {"O": 0.95, "Si": 0.03, "Hf": 0.01, "Nb": 0.01, "Sc": 0.0}, "lowest_empty_state_shares": {"O": 0.4, "Si": 0.0, "Hf": 0.6, "Nb": 0.01, "Sc": 0.0}, "threshold_shift_V": 1.594, "largest_force_left_eV_per_angstrom": 0.095, "dopants": {"Nb": {"effective_coordination_number": 4.31, "oxygen_bond_angstrom": 1.872, "share_of_its_oxygens_on_Si": 0.27, "share_of_its_oxygens_on_Hf": 0.41}, "Sc": {"effective_coordination_number": 5.22, "oxygen_bond_angstrom": 2.109, "share_of_its_oxygens_on_Si": 0.27, "share_of_its_oxygens_on_Hf": 0.55}}, "Si_O_Si_bridges": 44, "oxygens_on_one_Si": 9, "O_O_bonds": 0}, "structure_from_the_learned_potentials": {"cell_angstrom": [10.5, 10.5, 30.0], "elements": "O Si O O O O O O O O O O O Si Si Si O O Si Si O O O O Si Si O Si Si O Si O Si O O O O Si O Si Si O O O Si O O O O O Si O O O O O O O Si O Si O Si O O Si Si Si Si O O O Hf O O Hf Hf O O O O O O O O O O O O Hf O O O Hf O Hf O O O O O O Hf O Hf O O Hf Hf Hf O O Hf O O O Hf Hf O O O O Hf O Hf Hf O Hf O Hf O Hf O O Hf Hf O O O Hf O O O Hf O O Nb O O O O O O Nb O O O O O O O Nb Nb Sc Nb O O O Sc Nb", "tags": "01100111000100001100110111110001100100111000001010010110000111100011001111121122222111212221111211212221112211212222112211212122112221122211121211111111111111111111111111", "positions_angstrom": [[9.02, 7.674, 6.255], [6.452, 8.399, 13.678], [3.334, 7.462, 10.811], [6.569, 7.898, 8.865], [5.704, 0.952, 7.906], [2.975, 8.948, 13.069], [7.977, 8.312, 14.269], [2.576, 1.816, 9.803], [7.184, 9.766, 6.317], [5.627, 4.313, 5.689], [6.888, 3.154, 7.573], [1.257, 3.124, 11.661], [9.786, 10.264, 6.214], [10.114, 6.482, 6.593], [3.222, 9.884, 6.535], [6.782, 3.162, 5.945], [5.411, 9.263, 14.689], [9.888, 9.79, 12.075], [4.653, 4.762, 6.954], [9.652, 3.538, 6.229], [5.516, 6.076, 10.47], [10.03, 7.314, 12.735], [3.261, 10.345, 8.087], [5.814, 2.806, 9.901], [4.649, 6.898, 11.562], [1.933, 6.995, 10.13], [2.204, 9.885, 10.428], [9.23, 5.989, 13.239], [9.175, 4.836, 8.851], [6.327, 1.685, 5.455], [5.993, 0.391, 6.383], [6.992, 10.15, 10.215], [3.057, 9.998, 11.867], [0.166, 2.249, 6.088], [3.303, 5.57, 6.53], [10.174, 4.784, 12.708], [5.41, 5.811, 7.92], [2.508, 6.942, 6.947], [4.601, 10.213, 11.348], [5.506, 2.85, 11.467], [7.701, 8.861, 9.541], [2.224, 7.022, 8.539], [3.272, 8.268, 6.454], [9.987, 6.098, 8.185], [8.67, 9.215, 6.745], [1.891, 0.118, 5.914], [8.547, 8.027, 10.647], [4.352, 3.371, 7.791], [6.239, 1.544, 12.035], [10.084, 5.055, 5.783], [0.534, 0.724, 6.617], [9.818, 4.321, 10.219], [1.067, 7.062, 6.235], [2.516, 0.96, 12.384], [4.259, 5.946, 12.811], [8.748, 9.251, 8.367], [8.274, 3.358, 5.373], [9.363, 3.619, 7.813], [5.638, 2.512, 8.38], [3.923, 3.012, 11.724], [6.171, 10.495, 11.578], [0.644, 7.911, 10.451], [0.475, 4.477, 11.329], [4.597, 10.316, 5.815], [0.81, 0.624, 8.247], [6.348, 6.304, 9.12], [2.553, 2.229, 11.381], [9.943, 8.32, 11.435], [2.168, 0.381, 9.136], [7.698, 5.417, 9.115], [5.685, 7.986, 12.213], [1.564, 5.538, 10.761], [1.78, 5.045, 20.485], [7.538, 0.672, 20.073], [5.063, 1.497, 19.964], [1.984, 0.792, 24.194], [1.879, 10.106, 20.48], [7.151, 8.781, 20.965], [3.733, 7.191, 24.626], [3.733, 9.998, 24.566], [7.232, 10.0, 24.574], [7.235, 1.941, 24.624], [3.734, 4.748, 24.571], [4.842, 1.101, 15.355], [7.591, 3.239, 17.212], [6.227, 4.069, 12.17], [8.974, 4.795, 22.618], [1.963, 9.075, 18.804], [8.982, 7.516, 22.81], [8.983, 0.794, 24.196], [5.482, 10.043, 22.613], [3.722, 4.088, 20.828], [10.447, 5.941, 20.101], [5.613, 10.159, 20.486], [3.719, 7.877, 16.65], [1.984, 6.043, 24.198], [7.826, 6.097, 17.489], [2.404, 6.631, 19.517], [8.972, 10.044, 22.612], [4.746, 4.039, 14.632], [7.231, 4.751, 24.58], [5.482, 4.795, 22.617], [5.485, 0.793, 24.198], [2.338, 1.403, 19.726], [5.713, 5.077, 20.448], [3.726, 9.231, 20.923], [3.733, 1.939, 24.624], [0.234, 3.379, 23.098], [8.984, 10.028, 13.855], [0.42, 2.299, 19.161], [1.981, 4.79, 22.616], [7.164, 3.566, 20.968], [3.735, 8.628, 23.095], [1.984, 2.264, 22.807], [5.484, 7.516, 22.813], [1.981, 10.039, 22.611], [3.71, 7.921, 18.538], [8.956, 4.648, 20.529], [0.231, 9.998, 24.564], [0.234, 7.191, 24.624], [3.692, 2.876, 17.198], [1.84, 3.796, 18.933], [0.234, 8.628, 23.094], [9.043, 3.114, 19.192], [7.234, 3.384, 23.101], [8.949, 9.81, 20.497], [7.235, 7.192, 24.627], [3.734, 3.38, 23.098], [0.291, 3.546, 21.018], [6.987, 2.309, 18.934], [0.235, 1.939, 24.623], [8.982, 6.045, 24.201], [5.486, 2.266, 22.812], [0.307, 8.765, 20.978], [7.096, 7.612, 18.665], [5.484, 6.044, 24.202], [8.984, 2.268, 22.81], [0.232, 4.749, 24.569], [5.219, 6.587, 19.214], [3.731, 2.79, 19.174], [7.231, 4.469, 14.943], [1.983, 7.513, 22.808], [7.69, 5.939, 12.875], [7.233, 8.633, 23.098], [10.432, 9.224, 15.034], [6.273, 0.971, 17.64], [0.271, 7.437, 15.362], [5.4, 9.057, 18.877], [10.082, 3.874, 16.096], [7.027, 9.854, 12.807], [9.912, 1.397, 14.321], [7.523, 6.032, 20.198], [2.055, 2.472, 14.878], [5.994, 5.221, 13.636], [7.03, 8.755, 17.008], [8.97, 8.439, 19.046], [7.754, 0.445, 15.3], [9.45, 6.045, 14.879], [5.815, 6.951, 14.471], [5.562, 3.81, 18.933], [0.347, 7.158, 17.164], [0.335, 2.257, 15.588], [3.892, 2.605, 15.404], [0.446, 7.623, 19.067], [8.301, 4.678, 16.377], [10.461, 0.646, 20.172], [1.885, 6.963, 14.751], [0.417, 1.508, 17.301], [3.753, 7.824, 14.587], [6.35, 10.283, 16.166]]}, "structure_after_r2SCAN": {"cell_angstrom": [10.5, 10.5, 30.0], "elements": "O Si O O O O O O O O O O O Si Si Si O O Si Si O O O O Si Si O Si Si O Si O Si O O O O Si O Si Si O O O Si O O O O O Si O O O O O O O Si O Si O Si O O Si Si Si Si O O O Hf O O Hf Hf O O O O O O O O O O O O Hf O O O Hf O Hf O O O O O O Hf O Hf O O Hf Hf Hf O O Hf O O O Hf Hf O O O O Hf O Hf Hf O Hf O Hf O Hf O O Hf Hf O O O Hf O O O Hf O O Nb O O O O O O Nb O O O O O O O Nb Nb Sc Nb O O O Sc Nb", "tags": "01100111000100001100110111110001100100111000001010010110000111100011001111121122222111212221111211212221112211212222112211212122112221122211121211111111111111111111111111", "positions_angstrom": [[9.02, 7.674, 6.255], [6.472, 8.423, 13.711], [3.338, 7.45, 10.829], [6.569, 7.898, 8.865], [5.704, 0.952, 7.906], [2.985, 8.96, 13.071], [7.996, 8.367, 14.327], [2.593, 1.813, 9.802], [7.184, 9.766, 6.317], [5.627, 4.313, 5.689], [6.888, 3.154, 7.573], [1.249, 3.114, 11.656], [9.786, 10.264, 6.214], [10.114, 6.482, 6.593], [3.222, 9.884, 6.535], [6.782, 3.162, 5.945], [5.415, 9.298, 14.702], [9.898, 9.811, 12.098], [4.653, 4.762, 6.954], [9.652, 3.538, 6.229], [5.54, 6.089, 10.496], [10.023, 7.346, 12.772], [3.261, 10.345, 8.087], [5.824, 2.82, 9.905], [4.658, 6.903, 11.576], [1.939, 6.989, 10.13], [2.199, 9.891, 10.435], [9.246, 5.998, 13.251], [9.175, 4.836, 8.851], [6.327, 1.685, 5.455], [5.993, 0.391, 6.383], [7.001, 10.148, 10.221], [3.066, 10.006, 11.86], [0.166, 2.249, 6.088], [3.303, 5.57, 6.53], [10.195, 4.808, 12.707], [5.41, 5.811, 7.92], [2.508, 6.942, 6.947], [4.612, 10.182, 11.344], [5.499, 2.861, 11.464], [7.707, 8.859, 9.54], [2.224, 7.022, 8.539], [3.272, 8.268, 6.454], [9.987, 6.098, 8.185], [8.67, 9.215, 6.745], [1.891, 0.118, 5.914], [8.557, 8.044, 10.661], [4.352, 3.371, 7.791], [6.205, 1.542, 12.041], [10.084, 5.055, 5.783], [0.534, 0.724, 6.617], [9.811, 4.331, 10.228], [1.067, 7.062, 6.235], [2.553, 0.975, 12.384], [4.267, 5.964, 12.843], [8.748, 9.251, 8.367], [8.274, 3.358, 5.373], [9.363, 3.619, 7.813], [5.638, 2.512, 8.38], [3.918, 3.047, 11.714], [6.174, 10.493, 11.576], [0.657, 7.905, 10.489], [0.48, 4.478, 11.321], [4.597, 10.316, 5.815], [0.81, 0.624, 8.247], [6.348, 6.304, 9.12], [2.558, 2.239, 11.374], [9.949, 8.34, 11.453], [2.168, 0.381, 9.136], [7.698, 5.417, 9.115], [5.684, 7.981, 12.263], [1.576, 5.526, 10.751], [1.751, 5.114, 20.542], [7.512, 0.714, 20.087], [5.048, 1.55, 20.014], [1.95, 0.913, 24.276], [1.85, 10.156, 20.543], [7.122, 8.875, 21.076], [3.699, 7.312, 24.707], [3.699, 10.119, 24.648], [7.198, 10.121, 24.656], [7.201, 2.062, 24.706], [3.7, 4.87, 24.653], [4.794, 1.133, 15.399], [7.579, 3.335, 17.284], [6.219, 4.061, 12.213], [8.94, 4.916, 22.7], [1.953, 9.13, 18.871], [8.948, 7.637, 22.892], [8.949, 0.915, 24.278], [5.448, 10.164, 22.694], [3.695, 4.159, 20.916], [10.417, 5.997, 20.136], [5.583, 10.211, 20.545], [3.75, 7.911, 16.678], [1.95, 6.164, 24.28], [7.82, 6.182, 17.478], [2.378, 6.674, 19.548], [8.938, 10.165, 22.694], [4.772, 4.106, 14.73], [7.197, 4.872, 24.661], [5.448, 4.916, 22.699], [5.451, 0.914, 24.28], [2.31, 1.46, 19.808], [5.69, 5.153, 20.503], [3.698, 9.304, 21.03], [3.699, 2.06, 24.706], [0.2, 3.5, 23.18], [8.99, 10.08, 13.864], [0.394, 2.348, 19.231], [1.947, 4.912, 22.698], [7.135, 3.662, 21.066], [3.701, 8.75, 23.177], [1.95, 2.385, 22.888], [5.45, 7.637, 22.894], [1.947, 10.16, 22.693], [3.691, 7.965, 18.556], [8.928, 4.703, 20.594], [0.197, 10.119, 24.646], [0.2, 7.312, 24.706], [3.697, 2.904, 17.279], [1.812, 3.851, 19.011], [0.2, 8.749, 23.176], [9.017, 3.155, 19.282], [7.2, 3.505, 23.183], [8.914, 9.867, 20.563], [7.201, 7.313, 24.708], [3.7, 3.501, 23.18], [0.261, 3.628, 21.104], [6.948, 2.36, 18.959], [0.201, 2.06, 24.705], [8.948, 6.166, 24.283], [5.452, 2.387, 22.894], [0.277, 8.829, 21.052], [7.08, 7.656, 18.646], [5.45, 6.165, 24.284], [8.95, 2.389, 22.892], [0.198, 4.87, 24.651], [5.205, 6.65, 19.252], [3.702, 2.848, 19.254], [7.279, 4.466, 14.936], [1.949, 7.634, 22.89], [7.701, 5.956, 12.888], [7.199, 8.754, 23.18], [10.442, 9.274, 15.035], [6.257, 1.052, 17.651], [0.255, 7.485, 15.369], [5.349, 9.133, 18.931], [10.084, 3.914, 16.187], [7.036, 9.862, 12.814], [9.913, 1.436, 14.406], [7.507, 6.081, 20.21], [2.062, 2.55, 14.96], [6.008, 5.249, 13.652], [7.007, 8.837, 17.05], [8.929, 8.492, 19.122], [7.717, 0.507, 15.294], [9.464, 6.054, 14.892], [5.848, 6.974, 14.515], [5.531, 3.877, 19.013], [0.299, 7.235, 17.185], [0.341, 2.301, 15.663], [3.899, 2.67, 15.479], [0.412, 7.679, 19.093], [8.302, 4.734, 16.391], [10.436, 0.698, 20.245], [1.889, 7.028, 14.815], [0.405, 1.556, 17.386], [3.776, 7.847, 14.574], [6.322, 10.349, 16.167]]}, "run_times": ["melt and quench of 2 cells with the learned potential PET-MAD, 64 runs (170 atoms): 2,147 to 6,907 s each on 4 vCPUs (AMD EPYC, Intel Xeon).", "r²SCAN relaxation, 126 runs (170 atoms): 148 to 974 s each on 16 vCPUs (AMD EPYC, Intel Xeon).", "HSE06 single point, 4 runs (170 atoms): 543 to 800 s each on 16 vCPUs (AMD EPYC, Intel Xeon)."]}